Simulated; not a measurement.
{"formula": "MoPt2", "space_group": "Immm", "property": "plasma frequency and Fermi velocity", "method": {"name": "r²SCAN", "program": "The DFT code and BoltzTraP2 26.3.1", "known_error": "In our tests on 28 metals, its plasma frequencies missed the measured ones by 13% in the median and were mostly too high, most of all in the magnets Fe and FeSn, at 1.7 and 2.6 times the measured."}, "notes": ["BoltzTraP2 interpolated the bands from 711 irreducible k-points. The sums over the Fermi surface are at 300 K, without spin–orbit coupling. The plasma frequency is Drude's, unscreened. All electrons are taken to have one mean free path λ, which isn't calculated. Correlations that make electrons heavier are left out."], "structure": {"cell": {"a": 2.761, "b": 3.952, "c": 8.308}, "sites": [["Mo", "2a", 0, 0, 0], ["Pt", "4i", 0, 0, 0.3367]], "relaxed_in": "r²SCAN", "starting_structure": "a calculated one from the Materials Project"}, "values": {"plasma_frequency_eV": 6.0, "rms_fermi_velocity_1e5_m_per_s": 5.91, "resistivity_times_mean_free_path_1e-16_ohm_m2": 8.55, "lowest_plasma_frequency_eV": 4.36, "highest_plasma_frequency_eV": 7.92, "resistivity_times_mean_free_path_along_best_axis_1e-16_ohm_m2": 5.18, "resistivity_times_mean_free_path_along_worst_axis_1e-16_ohm_m2": 15.2}, "ground_state": {"method": "r²SCAN", "program": "dft", "energy_above_hull_meV_per_atom": 0, "magnetic_order": "none"}, "notes_on_the_results": {"notes": ["The plasma frequency is 7.92 eV along a, 5.12 along b and 4.36 along c, with a root mean square of 6.00.", "The resistivity times λ is 5.18 × 10⁻¹⁶ Ω m² along a, 10.9 along b and 15.2 along c, with a harmonic mean of 8.55."]}, "run_times": {"this_property": ["r²SCAN single point with band energies, 3 runs (3 atoms, 960 k-points): from 6 s (bands at 249 k-points) to 15 s (bands at 711 k-points) on 4 vCPUs (AMD EPYC), summing to 28 s.", "BoltzTraP2, band interpolation and Boltzmann transport, 2 runs (3 atoms, 5 bands): 10 s (249 irreducible k-points) and 10 s (711 irreducible k-points) on 4 vCPUs (AMD EPYC).", "Together these used 3.2 vCPU-minutes."]}}